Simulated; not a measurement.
{"material": "amorphous SiO₂/largely crystalline HfO₂ with an oxide layer of 75% Be and 25% Th", "family": "dipole layers between amorphous silica and largely crystalline hafnia", "design": {"dopant": "Be", "codopant": "Th", "share": 25}, "added_cations_1e14_per_cm2": {"Be": 5.44, "Th": 1.81}, "method": "Learned potentials made this structure. NEP89 quenched the two films, and PET-MAD relaxed them, and then, with every mass set to 25 u, melted the middle of the stack at 5000 K, held it at 3200 K for 4.5 ps, cooled it to 1400 K in 9 ps and then to 100 K, and relaxed it. r²SCAN at 500 eV (PAW, Γ point, dipole correction) then relaxed it for up to 12 steps, towards 0.12 eV/Å. Atoms tagged 0 stayed where the potentials put them, and those tagged 2 moved as one body. The undoped stacks' and crystalline oxides' values were calculated beforehand in the DFT code, with the same PAW files. A threshold shift is the vacuum step of a blank, which is the same stack with a layer of HfO₂, less this stack's.", "check_against_measurements": "This method missed its check: for six elements, differences between mean shifts were 0.32 V off, where 0.25 was allowed and predicting no change gives 0.44. That supports a large change's direction, and not its size. The other quantities are unchecked. No measured shift was compared for Be. No measured shift was compared for Th.", "limits": "There is no silicon channel, gate metal or fixed charge, and the layer was put at the interface by hand. The potentials have no explicit long-range electrostatics. PET-MAD's energies favour large dipoles more than r²SCAN's do, so it probably exaggerates differences between layers. The slab's free faces can set its gap. The melt's height is fixed by an assumed volume for each oxide, which the added thickness mostly repeats.", "note": "This is one small glass. Its step scatters from glass to glass by 0.6 to 1.2 V, depending on the layer, so only the mean of many is a prediction. A state's shares are as the DFT code divides it among the atoms, and another division would give other shares.", "zero_of_the_shifts": "The blank only adds HfO₂ to HfO₂, which should shift nothing, yet its vacuum step lies 0.26 ± 0.05 V from that of the stack with no layer, for an unknown cause. So the zero of these shifts is unsure by about that much, and those from the blank were mostly more negative than the measured ones. This layer's mean shift is negative from the blank and positive from the stack with no layer, so the calculation doesn't show which way it moves a threshold.", "threshold_shift_of_all_cells_V": {"mean": -0.109, "standard_error": 0.065, "cells": 127, "mean_from_the_stack_with_no_layer": 0.157}, "r2SCAN": {"vacuum_step_hafnia_less_silica_eV": -1.572, "slab_gap_eV": 3.948, "highest_filled_state_shares": {"Si": 0.0, "O": 0.96, "Hf": 0.04, "Be": 0.0, "Th": 0.0}, "lowest_empty_state_shares": {"Si": 0.0, "O": 0.43, "Hf": 0.32, "Be": 0.0, "Th": 0.25}, "threshold_shift_V": -0.449, "largest_force_left_eV_per_angstrom": 0.107, "dopants": {"Be": {"effective_coordination_number": 3.05, "oxygen_bond_angstrom": 1.564, "share_of_its_oxygens_on_Si": 0.56, "share_of_its_oxygens_on_Hf": 0.44}, "Th": {"effective_coordination_number": 4.35, "oxygen_bond_angstrom": 2.264, "share_of_its_oxygens_on_Si": 0.4, "share_of_its_oxygens_on_Hf": 0.6}}, "Si_O_Si_bridges": 39, "oxygens_on_one_Si": 18, "O_O_bonds": 0}, "structure_from_the_learned_potentials": {"cell_angstrom": [10.5, 10.5, 28.0], "elements": "Si O O Si O O Si O O O O O O O O O O O Si Si O Si O O O O Si Si O O Si O O Si Si O Si O Si Si O O O O Si Si O O O O O O O Si Si O O O Si Si Si O O Si O O O Si O O O Si O Hf Hf O Hf O O O Hf O O Hf O O O O O O Hf Hf Hf O O O O Hf O Hf Hf O O Hf Hf O O Hf O Hf Hf O Hf O Hf O Hf O O O O O Hf O O Hf O O O Hf O O O O O O O O O O O Hf O Hf O Be Be O Th O O Th Be O O Be O Be O Be O O", "tags": "110110010111001001101111011001000100010100000111100100100011011010001010111222122112212221121211222211121221122221121111221122121121211221221112111111111111111111", "positions_angstrom": [[5.186, 8.019, 13.163], [3.694, 6.907, 9.517], [6.627, 9.704, 5.295], [10.302, 9.729, 9.126], [9.166, 8.82, 12.339], [6.718, 4.893, 7.488], [4.509, 2.993, 8.202], [5.91, 2.859, 8.969], [7.6, 8.615, 7.586], [2.001, 2.391, 10.448], [6.124, 5.254, 12.474], [8.682, 9.928, 9.429], [5.556, 5.339, 5.151], [1.045, 4.351, 5.812], [3.976, 9.61, 9.702], [8.348, 3.036, 8.152], [1.243, 9.675, 5.426], [7.291, 4.623, 10.151], [1.478, 7.886, 13.998], [0.204, 8.68, 6.202], [4.497, 7.85, 11.706], [7.859, 9.291, 13.228], [3.513, 1.564, 12.454], [2.201, 8.967, 15.047], [4.457, 6.346, 7.271], [9.892, 2.518, 10.374], [4.591, 8.136, 10.139], [7.862, 9.688, 6.371], [9.864, 2.401, 6.115], [2.197, 6.449, 14.232], [4.021, 10.445, 8.311], [7.293, 3.114, 5.703], [2.915, 6.08, 5.178], [0.698, 2.214, 9.496], [3.371, 5.82, 8.334], [4.822, 3.277, 6.622], [7.117, 3.914, 8.732], [0.281, 8.803, 10.45], [1.555, 5.878, 6.068], [6.944, 4.139, 11.679], [3.652, 4.265, 8.751], [3.831, 10.454, 5.191], [1.917, 5.953, 7.649], [3.85, 1.557, 8.401], [6.113, 4.17, 6.15], [2.011, 1.863, 11.996], [6.169, 8.341, 9.729], [10.45, 7.628, 14.529], [6.79, 8.131, 12.921], [1.891, 1.73, 6.044], [5.171, 9.845, 7.33], [9.939, 6.316, 11.818], [8.015, 0.734, 6.86], [0.844, 2.901, 6.548], [10.162, 7.348, 16.082], [9.223, 9.119, 5.693], [2.683, 10.059, 7.476], [0.941, 3.118, 8.162], [9.602, 7.72, 11.207], [7.668, 8.597, 9.193], [2.395, 0.167, 5.989], [3.869, 10.39, 16.123], [7.563, 0.26, 12.628], [8.362, 2.306, 6.681], [0.958, 0.558, 11.993], [4.749, 7.971, 5.272], [0.517, 7.113, 5.81], [4.431, 6.442, 5.657], [8.582, 7.485, 9.951], [0.293, 8.938, 7.809], [0.547, 0.638, 9.061], [5.069, 9.499, 5.73], [4.878, 6.803, 14.204], [2.766, 5.95, 16.026], [0.428, 3.508, 14.746], [3.742, 9.155, 21.029], [4.859, 7.406, 21.318], [6.224, 0.404, 22.79], [2.646, 5.251, 18.201], [3.74, 5.66, 21.03], [4.857, 0.405, 21.316], [6.677, 5.865, 17.816], [7.61, 3.41, 18.166], [7.523, 9.149, 22.419], [3.742, 2.157, 21.028], [4.962, 7.488, 19.192], [8.992, 5.652, 21.03], [6.268, 2.149, 20.832], [8.667, 0.399, 22.841], [10.397, 7.318, 19.194], [0.808, 5.532, 18.748], [2.274, 9.154, 22.423], [4.702, 5.611, 18.233], [3.418, 3.907, 22.842], [9.67, 0.814, 16.708], [4.986, 3.891, 19.198], [8.667, 3.898, 22.84], [4.856, 3.908, 21.316], [8.672, 7.401, 22.847], [7.519, 2.149, 22.416], [8.111, 9.952, 16.734], [8.453, 3.968, 12.342], [6.325, 8.968, 17.363], [2.271, 2.156, 22.418], [8.103, 4.761, 16.709], [0.975, 3.906, 22.792], [8.993, 9.149, 21.029], [3.482, 2.167, 15.561], [4.68, 9.382, 13.814], [10.111, 7.401, 21.321], [10.107, 3.901, 21.317], [1.022, 9.144, 20.839], [7.522, 5.65, 22.419], [8.781, 6.698, 16.621], [4.325, 9.228, 17.848], [3.423, 7.408, 22.849], [0.355, 9.303, 18.628], [8.688, 9.128, 18.446], [9.886, 1.774, 14.382], [4.889, 0.338, 19.095], [6.27, 9.147, 20.835], [6.23, 7.401, 22.792], [5.874, 2.107, 18.586], [3.735, 7.416, 17.0], [6.225, 3.904, 22.79], [2.271, 5.656, 22.422], [7.469, 1.017, 17.876], [1.018, 2.149, 20.834], [9.772, 3.521, 16.606], [5.484, 4.909, 14.324], [6.269, 5.651, 20.834], [1.233, 2.938, 12.958], [1.02, 5.65, 20.836], [10.232, 3.923, 19.139], [2.173, 9.618, 17.841], [3.417, 0.407, 22.84], [8.991, 2.148, 21.026], [4.702, 2.295, 17.01], [0.98, 7.4, 22.797], [0.976, 0.406, 22.791], [10.224, 0.593, 19.223], [9.27, 2.188, 18.168], [4.562, 5.017, 16.261], [10.107, 0.4, 21.317], [10.309, 8.834, 16.704], [2.196, 10.121, 16.27], [1.058, 9.544, 11.712], [4.617, 3.054, 14.111], [9.134, 1.715, 12.241], [7.151, 4.38, 15.127], [8.109, 9.465, 14.82], [7.312, 7.628, 19.001], [3.684, 9.464, 14.861], [6.164, 2.73, 11.894], [1.642, 1.069, 15.71], [4.832, 2.347, 12.641], [2.246, 3.816, 15.66], [0.092, 0.991, 15.513], [9.914, 4.987, 14.191], [9.449, 5.206, 12.739], [1.582, 8.448, 12.543], [0.799, 6.322, 16.748]]}, "structure_after_r2SCAN": {"cell_angstrom": [10.5, 10.5, 28.0], "elements": "Si O O Si O O Si O O O O O O O O O O O Si Si O Si O O O O Si Si O O Si O O Si Si O Si O Si Si O O O O Si Si O O O O O O O Si Si O O O Si Si Si O O Si O O O Si O O O Si O Hf Hf O Hf O O O Hf O O Hf O O O O O O Hf Hf Hf O O O O Hf O Hf Hf O O Hf Hf O O Hf O Hf Hf O Hf O Hf O Hf O O O O O Hf O O Hf O O O Hf O O O O O O O O O O O Hf O Hf O Be Be O Th O O Th Be O O Be O Be O Be O O", "tags": "110110010111001001101111011001000100010100000111100100100011011010001010111222122112212221121211222211121221122221121111221122121121211221221112111111111111111111", "positions_angstrom": [[5.362, 8.106, 13.176], [3.749, 6.9, 9.536], [6.627, 9.704, 5.295], [10.349, 9.792, 9.106], [9.322, 8.946, 12.386], [6.718, 4.893, 7.488], [4.509, 2.993, 8.202], [5.897, 2.889, 9.008], [7.6, 8.615, 7.586], [2.059, 2.516, 10.423], [6.291, 5.353, 12.482], [8.729, 9.982, 9.372], [5.556, 5.339, 5.151], [1.045, 4.351, 5.812], [4.001, 9.602, 9.701], [8.348, 3.036, 8.152], [1.243, 9.675, 5.426], [7.375, 4.67, 10.117], [1.732, 8.179, 14.014], [0.204, 8.68, 6.202], [4.669, 7.878, 11.728], [8.04, 9.406, 13.312], [3.764, 1.78, 12.312], [2.474, 9.253, 15.074], [4.457, 6.346, 7.271], [9.933, 2.527, 10.401], [4.651, 8.142, 10.146], [7.862, 9.688, 6.371], [9.864, 2.401, 6.115], [2.436, 6.741, 14.237], [4.021, 10.445, 8.311], [7.293, 3.114, 5.703], [2.915, 6.08, 5.178], [0.744, 2.253, 9.516], [3.371, 5.82, 8.334], [4.822, 3.277, 6.622], [7.117, 3.914, 8.732], [0.37, 8.962, 10.47], [1.555, 5.878, 6.068], [7.16, 4.275, 11.684], [3.652, 4.265, 8.751], [3.831, 10.454, 5.191], [1.917, 5.953, 7.649], [3.85, 1.557, 8.401], [6.113, 4.17, 6.15], [2.22, 2.048, 11.98], [6.225, 8.374, 9.726], [10.713, 7.918, 14.575], [6.984, 8.219, 13.025], [1.891, 1.73, 6.044], [5.171, 9.845, 7.33], [10.176, 6.484, 11.797], [8.015, 0.734, 6.86], [0.844, 2.901, 6.548], [10.523, 7.676, 16.147], [9.223, 9.119, 5.693], [2.683, 10.059, 7.476], [0.941, 3.118, 8.162], [9.734, 7.871, 11.225], [7.722, 8.64, 9.195], [2.395, 0.167, 5.989], [4.195, 10.673, 16.111], [7.725, 0.378, 12.731], [8.362, 2.306, 6.681], [1.131, 0.768, 12.048], [4.749, 7.971, 5.272], [0.517, 7.113, 5.81], [4.431, 6.442, 5.657], [8.66, 7.592, 10.018], [0.293, 8.938, 7.809], [0.623, 0.683, 9.057], [5.069, 9.499, 5.73], [5.048, 6.903, 14.249], [3.148, 6.297, 15.994], [0.77, 3.789, 14.725], [4.125, 9.52, 21.074], [5.243, 7.772, 21.363], [6.608, 0.769, 22.836], [3.007, 5.6, 18.242], [4.124, 6.025, 21.075], [5.24, 0.771, 21.361], [7.028, 6.196, 17.838], [7.973, 3.764, 18.213], [7.906, 9.514, 22.464], [4.125, 2.523, 21.073], [5.33, 7.833, 19.225], [9.376, 6.018, 21.075], [6.652, 2.515, 20.877], [9.05, 0.765, 22.886], [10.768, 7.68, 19.241], [1.181, 5.889, 18.78], [2.658, 9.519, 22.468], [5.044, 5.946, 18.246], [3.801, 4.272, 22.887], [10.017, 1.118, 16.773], [5.362, 4.25, 19.247], [9.05, 4.263, 22.885], [5.24, 4.273, 21.361], [9.055, 7.766, 22.892], [7.903, 2.514, 22.462], [8.429, 10.298, 16.763], [8.682, 4.199, 12.319], [6.673, 9.314, 17.407], [2.655, 2.521, 22.463], [8.449, 5.073, 16.729], [1.359, 4.271, 22.837], [9.377, 9.514, 21.074], [3.773, 2.455, 15.678], [4.884, 9.499, 13.779], [10.494, 7.766, 21.366], [10.49, 4.266, 21.362], [1.406, 9.51, 20.884], [7.905, 6.015, 22.464], [9.176, 6.992, 16.736], [4.682, 9.555, 17.89], [3.807, 7.773, 22.894], [0.696, 9.666, 18.662], [9.036, 9.488, 18.462], [10.199, 2.046, 14.431], [5.257, 0.677, 19.145], [6.654, 9.512, 20.88], [6.613, 7.766, 22.837], [6.227, 2.453, 18.644], [4.12, 7.74, 17.012], [6.609, 4.269, 22.835], [2.655, 6.021, 22.467], [7.811, 1.38, 17.895], [1.402, 2.515, 20.879], [10.113, 3.834, 16.626], [5.763, 5.035, 14.367], [6.653, 6.016, 20.879], [1.57, 3.176, 12.972], [1.403, 6.015, 20.881], [10.595, 4.289, 19.172], [2.525, 9.941, 17.877], [3.801, 0.772, 22.886], [9.375, 2.514, 21.071], [5.031, 2.594, 17.092], [1.364, 7.766, 22.842], [1.359, 0.771, 22.836], [10.576, 0.956, 19.276], [9.627, 2.534, 18.2], [4.898, 5.264, 16.312], [10.491, 0.765, 21.362], [10.677, 9.164, 16.744], [2.526, 10.405, 16.302], [1.194, 9.759, 11.715], [4.912, 3.155, 14.154], [9.25, 1.889, 12.354], [7.476, 4.666, 15.155], [8.366, 9.619, 14.891], [7.694, 7.941, 19.016], [3.962, 9.726, 14.868], [6.499, 2.815, 11.983], [1.959, 1.36, 15.779], [5.097, 2.462, 12.659], [2.581, 4.142, 15.673], [0.417, 1.289, 15.567], [10.192, 5.206, 14.158], [9.691, 5.39, 12.72], [1.804, 8.718, 12.549], [1.197, 6.678, 16.782]]}, "run_times": ["melt and quench of 2 cells with the learned potential PET-MAD, 64 runs (162 atoms): 2,350 to 7,315 s each on 4 vCPUs (AMD EPYC, Intel Xeon).", "r²SCAN relaxation, 128 runs (162 atoms): 141 to 1,270 s each on 16 vCPUs (AMD EPYC, Intel Xeon).", "HSE06 single point, 4 runs (162 atoms): 645 to 1,052 s each on 16 vCPUs (AMD EPYC, Intel Xeon)."]}